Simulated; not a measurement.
{"formula": "Fe2ScCl8", "space_group": "Cm", "property": "magnetic ordering temperature, exchange couplings and magnons", "method": {"name": "r²SCAN+U+rVV10 (U = 2.5 eV on Fe) fit to collinear orders' energies, with a classical Monte Carlo", "program": "The DFT code and UppASD 6.0.2", "known_error": "On oxides and fluorides with a U it was mostly too low, and came within a quarter of the measured ordering temperature for 7 of 9 in our first test but only 1 of 11 in a second, where it gave 0.1 to 2 times the measured one, and it was far too high for a ferromagnetic iodide."}, "notes": ["These values belong to the calculated collinear order, which may well not be the real one, and another order would have others.", "The couplings are from the energies of collinear orders, with the relaxed crystal held. 21 runs were made, in cells of up to 22 atoms. The k-meshes have 16 to 32 points.", "The model leaves out anisotropy, which can hold a collinear order against a small gain.", "The Curie–Weiss temperature is much rougher than an ordering temperature, and can have the wrong sign where couplings compete.", "A coupling's neighbours are the number of such pairs that an atom of its first site has, on average.", "With a U the couplings and magnons may still be too strong. Classical spins order too low, which can hide that in the temperature.", "An element's sites are numbered as they come in the structure.", "The remaining notes are on the crystal's structure and ground state.", "In our tests on five chlorides and bromides, the gap in r²SCAN with a U was up to 1.5 eV too narrow.", "r²SCAN+U+rVV10 can choose the wrong magnetic order, or give one to a crystal that really has none.", "With a U, an order of the d orbitals can distort a crystal far more than it really does."], "caution": "Some of these results are doubtful; see the notes after them.", "structure": {"cell": {"a": 12.994, "b": 7.291, "c": 6.025, "beta": 91.96}, "sites": [["Fe", "2a", 0, 0, 0], ["Fe", "2a", 0.351, 0, 0.2285], ["Sc", "2a", 0.1708, 0, 0.6328], ["Cl", "2a", 0.0162, 0, 0.3877], ["Cl", "2a", 0.3456, 0, 0.8568], ["Cl", "2a", 0.5093, 0, 0.3389], ["Cl", "2a", 0.8386, 0, 0.8877], ["Cl", "4b", 0.1036, 0.2403, 0.8605], ["Cl", "4b", 0.2617, 0.2308, 0.3793]], "relaxed_in": "r²SCAN+U+rVV10 (U = 2.5 eV on Fe)", "starting_structure": "a calculated one from the Alexandria database"}, "values": {"curie_temperature_K": null, "mean_field_temperature_K": null, "curie_weiss_temperature_K": -2.4, "model_keeps_the_order": false, "magnon_bandwidth_meV": null, "mean_spins_with_what_they_induce_μB": {"Fe1": 4.0, "Fe2": 5.0}, "chief_couplings": [{"pair": "Fe1–Fe2", "distance_Å": 4.37, "neighbours": 2, "J_meV": -0.02}, {"pair": "Fe1–Fe2", "distance_Å": 4.72, "neighbours": 1, "J_meV": -0.24}, {"pair": "Fe1–Fe2", "distance_Å": 6.17, "neighbours": 2, "J_meV": -0.99}, {"pair": "Fe1–Fe2", "distance_Å": 6.62, "neighbours": 1, "J_meV": 2.48}, {"pair": "Fe1–Fe1", "distance_Å": 6.03, "neighbours": 2, "J_meV": 0.1}, {"pair": "Fe1–Fe1", "distance_Å": 7.45, "neighbours": 4, "J_meV": -0.19}, {"pair": "Fe2–Fe2", "distance_Å": 6.03, "neighbours": 2, "J_meV": 0.74}, {"pair": "Fe2–Fe2", "distance_Å": 7.29, "neighbours": 2, "J_meV": -0.21}, {"pair": "Fe2–Fe2", "distance_Å": 7.45, "neighbours": 4, "J_meV": -0.52}]}, "ground_state": {"method": "r²SCAN+U+rVV10", "program": "dft", "energy_above_hull_meV_per_atom": 107, "magnetic_order": "ferromagnetic", "kind_of_order_is_decided_in_this_method": false}, "notes_on_the_results": {"notes": ["They are fitted to E = −Σ J e·e over pairs of unit vectors, so a positive J favours parallel spins. There are 11 couplings, out to 8.6 Å, which take in those of longer bonds. Of the couplings, 2 are too small to tell from none, and taken as none. The fit has no separate term for 2 bonds within that reach, the shortest at 8.53 Å, so their couplings are either missing or taken in by others. The fit misses the energies by 0.02 meV per spin, where those energies span 5.3 meV per spin. One of the orders lies 3.4 meV per spin below the calculated order.", "All of one atom's couplings add up to: Fe1 −0.35, Fe2 −0.79 meV.", "Cooled in UppASD, the model ends in another collinear order, 3.4 meV per spin below this order. In that state the Fe1–Fe2 pairs at 6.17 Å that are parallel in this order have a mean cosine of −1.00, and the Fe2–Fe2 pairs at 7.45 Å that are parallel in this order have a mean cosine of −1.00.", "In a classical Monte Carlo (UppASD) the cooled state orders at 15 K, against 25 K in mean field. Since that state isn't the collinear order that was calculated, neither of its temperatures is given as a value.", "With the same couplings, quantum spins that all had one S would have mean-field and Curie–Weiss temperatures (S + 1)/S times as large as these classical ones. But the model's moments differ in size, and if the real spins do too, no such factor holds.", "The remaining notes are on the crystal's structure and ground state.", "The crystal's relaxation moved far from the starting structure.", "The crystal's relaxation began in space group C2/m with 11 atoms in the primitive cell, and didn't keep that symmetry.", "The magnetic order is undecided, since the lowest states are too close to rank with confidence."]}, "run_times": {"this_property": ["r²SCAN+U+rVV10 single point, 2 runs (11 atoms, 32 k-points, spin-polarised): 30 to 33 s each on 4 vCPUs (Intel Xeon).", "r²SCAN+U+rVV10 single point, 19 runs (22 atoms, spin-polarised): from 12 s (24 k-points) to 58 s (18 k-points) on 16 vCPUs, summing to 7.2 min.", "UppASD, classical Heisenberg Monte Carlo temperature scan with the model's ground state (2 spins and 13 couplings per cell, supercells of some thousands of spins): 17 s on 16 vCPUs (Intel Xeon).", "Together these used 2.1 vCPU-hours."]}}